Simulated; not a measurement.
{"formula": "La3Ga2", "space_group": "P4/mbm", "property": "Bader charges", "method": {"name": "r²SCAN, with Bader's analysis of the density", "program": "our DFT code", "known_error": "In our tests on over 100 crystals, our DFT code's and VASP's mean charges of an element differed by 0.01 e in the median, and by about 0.3 e at most, in perchlorates, where our DFT code's match a calculation with all the electrons."}, "notes": ["Sites are numbered by element in the order of the structure's list, and are given only where an element's atoms differ by 0.05 e or more.", "A Bader charge is not an oxidation state: in a salt it's usually smaller, and in an alloy it also counts how the atoms share the space.", "Our own script averages the atoms' charges, and gives any maximum of the density on a bond between two like atoms of a non-metal or metalloid to those atoms.", "Electrons between the atoms, as in an electride, count as an atom's unless the density has a maximum there."], "caution": "The crystal's structure or ground state is in some doubt; see the notes after the results.", "structure": {"cell": {"a": 7.966, "c": 4.71}, "sites": [["La", "2a", 0, 0, 0], ["La", "4h", 0.1729, 0.6729, 0.5], ["Ga", "4g", 0.3856, 0.8856, 0]], "relaxed_in": "r²SCAN", "starting_structure": "a calculated one from the Alexandria database"}, "values": {"mean_charges_e": {"La": 0.97, "Ga": -1.45}, "charges_of_unlike_sites_e": {"La1": 0.7, "La2": 1.1}, "mean_basin_volumes_Å3": {"La": 29.2, "Ga": 30.9}}, "ground_state": {"method": "r²SCAN", "program": "our DFT code", "energy_above_hull_meV_per_atom": 25, "magnetic_order": "none"}, "notes_on_the_results": {"notes": ["The remaining notes are on the crystal's structure and ground state.", "Another structure of this formula, one built by analogy with a form of Eu₃Ga₂, in space group C2/c, lies 24 meV per atom below the crystal."]}, "run_times": {"this_property": ["Our DFT code, r²SCAN single point with Bader charges (10 atoms, 300 k-points): 50 s on 4 vCPUs (Intel Xeon)."]}}